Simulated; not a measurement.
{"property": "adsorption energy", "adsorbate": "N", "adsorbate_name": "nitrogen atom", "adsorbate_formula": "N", "surface": "bare TaC(100)", "series": ["Adsorption of single atoms on bare TaC(100), changing the element", "Adsorption of NHx on bare TaC(100), changing the number of H", "Adsorption of N on the bare (100) faces of cubic nitrides and carbides, changing the compound"], "definition": "The energy of the slab with one adsorbate, less those of the relaxed clean slab and the free adsorbate, so that a negative one means binding. It has no zero-point, thermal or spin–orbit term.", "method": "Plane-wave PAW DFT, with a dipole correction and Gaussian smearing of 0.2 eV, extrapolated to none. r²SCAN+rVV10 relaxed the slabs at a cutoff of 570 eV with a shifted 3×3 mesh, and their energies are single points with a shifted 4×4 mesh. rev-vdW-DF2, vdW-DF2 and RPBE each relaxed the lowest structure and its references again, with no search of its own (so a looser form may be lower in it) and with the slab scaled to its own lattice, at 510 eV (570 for vdW-DF2). The free adsorbate is in a box, at Γ with 0.01 eV of smearing. The DFT code's cutoffs are the middle of a smooth edge, and its single points have its search for lower electronic states. The slab's runs have no spin, and that with the adsorbate was tested for a magnetic state.", "slab": "The slab was cut from the bulk crystal, with 4 atomic layers. The lowest 2 are held at the bulk's places. Its cell has 52 Ta and 52 C, and one adsorbate on one side, which is 0.78 per nm².", "search": "The learned potential PET-MAD with D3 and another learned potential proposed poses from 128 starts and 8 further moves. DFT took a few steps in 5 trials, and went on to relax 1. The search didn't look for reactions with the surface or for sites beneath it, which may lie lower. Starts were put in contact, so a barrier may lie between the gas and a structure here.", "known_errors": "Against 5 measured energies of small molecules on RuO₂, IrO₂ and TiN, r²SCAN+rVV10 failed our check. It missed them by 0.47 eV on average (41% of their mean), mostly binding too strongly. The other methods' errors in the energies were 31% in rev-vdW-DF2, 17% in vdW-DF2 and 36% in RPBE. Against the RPA on its own structures, on Cu, Ru, Mo and TiN, r²SCAN+rVV10 bound molecules more strongly by 0.42 eV on average (44%, in 38 cases), and atoms and radicals by 0.45 eV (12%, in 17). rev-vdW-DF2 did so by 21% and 13%. In 70 random cases, two searches that were at least as thorough as this one differed by over 0.05 eV in five (by up to 1.2 eV, or about 50%), and in a sixth only one of them found a minimum with the molecule whole. So a lower structure is missed in a few per cent or more. In 25 cases, 1.3 to 2 times the area moved the energy by 0.02 eV on average (1%), and 0.19 at most. On ten metallic faces two more held layers moved CO's and O's energies by 0.06 eV on average (2%), and by 0.13 at most.", "adsorption_energy_eV": {"r²SCAN+rVV10": -5.13, "rev-vdW-DF2": -5.46, "vdW-DF2": -5.24, "RPBE": -5.06}, "the_same_from_half_of_N2_eV": {"r²SCAN+rVV10": -0.34, "rev-vdW-DF2": -0.3, "vdW-DF2": -0.12, "RPBE": 0.0}, "in_r²SCAN+rVV10": {"geometry": {"about": "A bond here is a distance within 0.4 Å of the sum of two covalent radii, or 0.3 Å with H.", "binding": "It is bonded to 1 C and 2 Ta of the surface, in a hollow with no atom of the next layer beneath it.", "bonds_to_the_surface": {"adsorbate N to surface Ta (which had 5 C among its neighbours)": {"ang": [2.15, 2.15], "bond_index_ICOBI": [0.59, 0.59]}, "adsorbate N to surface C (which had bonds to 5 Ta)": {"ang": [1.32], "bond_index_ICOBI": [1.45]}}, "height_of_its_lowest_N_over_the_outermost_C_and_Ta_ang": 1.24, "largest_move_in_the_slab_but_for_H_ang": {"C": 0.49}, "shortest_distance_to_its_periodic_images_ang": 11.35}, "parts_of_the_energy_eV": {"straining_the_slab": 0.91, "joining_the_two_in_those_shapes": -6.04}, "rVV10's_term_within_the_whole_eV": -0.09, "bader_charges_e": {"net_on_the_adsorbate's_atoms": -1.36, "at_its_closest_bonds_before_and_after": {"surface Ta (which had 5 C among its neighbours)": [1.98, 2.01], "surface C (which had bonds to 5 Ta)": [-1.88, -0.53]}}, "work_function_clean_and_covered_eV": [3.62, 3.82], "d_band_centre_of_the_clean_site_from_the_fermi_level_eV": {"Ta": 0.38}, "moments_muB": {"free_adsorbate": 3.0, "clean_slab": 0.0, "slab_with_the_adsorbate": 0.0, "of_which_on_the_adsorbate_by_hirshfeld": 0.0}, "vibrations": {"about": "Harmonic and unscaled. The slab is fixed but for atoms bonded to the adsorbate (unless 6.5 or more times as heavy as their partner), so some modes are partly the slab's. The zero-point change is with all of it fixed. The adsorbed list has only modes with over 12% of their kinetic energy on the adsorbate. Modes against the surface are rough, and those under 100 cm⁻¹ aren't listed.", "adsorbed_per_cm": [1231], "change_of_zero_point_energy_on_adsorption_eV": 0.11}, "structure": {"about": "In Å, from the slab's nearest atom, with z along the outward normal.", "cell_ang": [[11.354, 0.0, 0.0], [0.0, 11.354, 0.0], [0.0, 0.0, 24.0]], "adsorbate": ["N -0.62 -0.94 0.70"], "nearest_atoms_of_the_slab": ["C 0.00 0.00 0.00", "Ta 0.38 -2.36 -0.57", "Ta -2.32 -0.56 -0.57", "C -1.88 -2.82 -0.57", "Ta -0.49 2.12 -0.64", "Ta 2.15 0.37 -0.64", "C 2.53 -1.86 -0.45", "C -2.70 1.62 -0.45", "Ta -0.10 -0.15 -2.81", "C 0.36 -2.31 -2.70", "C -2.27 -0.56 -2.70"]}}, "as_the_other_functionals_relaxed_it": {"rev-vdW-DF2": {"lattice_longer_by_percent": 0.2, "bond_from_its_N_to_Ta_ang": 2.17}, "vdW-DF2": {"lattice_longer_by_percent": 2.3, "binding": "It is bonded to 1 C and 2 Ta of the surface, in a hollow with no atom of the next layer beneath it. Within the slab 1 Ta–C bond opened.", "bond_from_its_N_to_C_ang": 1.3}, "RPBE": {"lattice_longer_by_percent": 0.9, "bond_from_its_N_to_Ta_ang": 2.2}}, "orbital_levels_from_the_vacuum_eV": {"about": "An empty level within 1.2 eV of the vacuum is left out.", "r²SCAN+rVV10": {"free_adsorbate": {"highest_filled": -8.85, "lowest_empty": -3.11}}}, "runs_below": "They are those on the slab with its adsorbate, and any that ran out of memory. The references' had like inputs, and are left out with their warnings. The first steps were stopped after six on purpose, which the DFT code can call a failure.", "run_times": ["run in the DFT code that needed more memory, 8 runs: 298 to 1,117 s each on 8 vCPUs (AMD EPYC, Intel Xeon).", "relaxations with a learned potential, and not DFT (105 atoms): 9 s on one shared H100.", "search for poses with the learned potential PET-MAD-S 1.6.0 and D3 (105 atoms): 370 s on 16 vCPUs (AMD EPYC).", "r²SCAN+rVV10 first steps from several poses in the DFT code, 2 runs (105 atoms): 351 to 1,041 s each on 16 vCPUs (AMD EPYC).", "r²SCAN+rVV10 forces at displaced structures, for vibrations, in the DFT code (105 atoms): 4,134 s on 16 vCPUs (Intel Xeon).", "r²SCAN+rVV10 single point (105 atoms): 1,162 s on 32 vCPUs (AMD EPYC).", "run in the DFT code that needed more memory: 706 s on 16 vCPUs (AMD EPYC).", "rev-vdW-DF2 relaxation (105 atoms): 570 s on 8 vCPUs (Intel Xeon).", "rev-vdW-DF2 single point (105 atoms): 326 s on 16 vCPUs (Intel Xeon).", "vdW-DF2 relaxation (105 atoms): 913 s on 16 vCPUs (Intel Xeon).", "vdW-DF2 single point (105 atoms): 242 s on 16 vCPUs (Intel Xeon).", "RPBE relaxation (105 atoms): 409 s on 8 vCPUs (AMD EPYC).", "RPBE single point (105 atoms): 290 s on 16 vCPUs (Intel Xeon)."]}